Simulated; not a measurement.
{"formula": "LuCr2Si2", "space_group": "I4/mmm", "property": "electric field gradients and quadrupole couplings", "method": {"name": "r²SCAN", "program": "dft", "known_error": "In our tests on 74 crystals, none a known magnet or with a U, 83 quadrupole couplings lay typically 10% from the measured ones, but small ones can be far off, and in four salts with nearly degenerate d orbitals Fe's Mössbauer splittings were mostly 1.6 to 3 times too large."}, "notes": ["The gradients are for atoms at rest. Vzz is the tensor's principal value of largest size. A coupling is the size of eQVzz/h, for the isotope's tabulated quadrupole moment Q (Stone, IAEA, INDC(NDS)-0833, 2021).", "Spin–orbit coupling is left out, which can move the gradients at and beside Lu. In our tests it moved some heavy elements' by next to nothing, and Bi's in Bi₂Se₃ by over half.", "The gradients are those of the magnetic state, whose order, uneven filling of the orbitals or slight distortion can give a site a gradient or an asymmetry that the structure's symmetry forbids. Where it makes a site's atoms differ, the largest is given. An NQR line leaves out the hyperfine field of that order, which would split it.", "The remaining notes are on the crystal's structure and ground state.", "r²SCAN can give a metal moments that are too large, or that the real one lacks, and can choose the wrong order.", "r²SCAN's large moments on Cr made several metals' volumes over 5% too large in our tests."], "caution": "Some of these results are doubtful; see the notes after them.", "structure": {"cell": {"a": 3.907, "c": 10.648}, "sites": [["Lu", "2a", 0, 0, 0], ["Cr", "4d", 0, 0.5, 0.25], ["Si", "4e", 0, 0, 0.3899]], "relaxed_in": "r²SCAN", "starting_structure": "a calculated one from the Materials Project"}, "values": {"sites": {"Lu": {"Vzz_1e21_V_per_m2": -6.14, "asymmetry": 0.0, "isotope": "175Lu", "quadrupole_coupling_size_MHz": 518, "highest_NQR_line_MHz": 111}, "Cr": {"Vzz_1e21_V_per_m2": 2.7, "asymmetry": 0.0, "Vzz_axis": "along c", "isotope": "53Cr", "quadrupole_coupling_size_MHz": 9.79, "highest_NQR_line_MHz": 4.89}, "Si": {"Vzz_1e21_V_per_m2": 1.41, "asymmetry": 0.0}}}, "ground_state": {"method": "r²SCAN", "program": "dft", "energy_above_hull_meV_per_atom": 0, "magnetic_order": "antiferromagnetic"}, "notes_on_the_results": {"notes": ["By Löwdin's projections, Cr's d orbitals hold 5.08 electrons, and dxy + dx²−y² − (dxz + dyz)/2 − dz² is +0.09, with z along the axis of Vzz. These counts move charge from anions to cations, so they compare only between sites with like neighbours, and to about 0.03 electron. A positive imbalance makes Vzz more positive, but uneven p orbitals, which aren't counted, often outweigh it.", "At Lu and Si, a coarser mesh of k-points may change the gradient by up to a quarter, or by 0.04 × 10²¹ V/m² where it is small."]}, "run_times": {"this_property": ["r²SCAN single point with electric field gradients (5 atoms, 5,400 k-points, spin-polarised): 56 s on 16 vCPUs (AMD EPYC).", "r²SCAN single point with electric field gradients (5 atoms, 2,304 k-points, spin-polarised): 81 s on 4 vCPUs (AMD EPYC).", "r²SCAN single point (5 atoms, 1,125 k-points, spin-polarised): 62 s on 4 vCPUs (AMD EPYC).", "Together these used 24 vCPU-minutes."]}}